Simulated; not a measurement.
{"formula": "ZnInGaO4", "space_group": "R3m", "property": "point defect", "of": {"defect": "interstitial Na"}, "method": {"name": "HSE06 supercell at one k-point, with the atoms relaxed from where r²SCAN left them after a search in PBEsol, and corrected for its size, with r²SCAN's changes of energy in a larger supercell of 175 atoms", "program": "VASP 6.6.1, with our DFT code for the band gap and the permittivities, and pydefect 0.10.1 for the correction", "known_error": "This sort of defect wasn't checked systematically, but donors' levels deeper than 0.1 eV were 0.3 eV from measured ones on average, and anion vacancies' 0.5 eV; those tests had no larger supercell and no relaxation in the hybrid. This method failed a later check on impurities of many sorts, though it would have passed without the cases in Ge. It missed 11 of 52 measured levels, and we allowed at most a fifth. With each missed one put at a band edge, it was off by 17% of the gap on average, and a guess of mid-gap by 24%. That leaves out 54 more, which it hadn't settled or hadn't been run for. Of the 33 in hosts other than Ge it missed 2, and was off by 9%, against that guess's 24%."}, "notes": ["Charges from +1 to −1 were calculated, in a supercell of 63 atoms whose images lie 9.9 Å apart. There, at one mean-value k-point, away from Γ, VASP relaxed 20 defect structures with PBEsol, and then, with r²SCAN, the best at each charge that the defect held. A relaxation stops, often at its first step in the second functional, once it is predicted to gain under 4 meV more in the first or 8 meV in the second, and that gain is counted. One that runs out of steps may have up to 50 meV left. The size correction (after Kumagai and Oba) uses a static permittivity of 9.4 to 13.0 by axis.", "Only its likeliest places were calculated, so a lower one may have been missed. Only the nearest neighbours are listed, so longer bonds may be left out.", "The remaining notes are on the crystal's structure and ground state.", "The gap of an oxide of Zn, Cd, In or tetravalent Sn in r²SCAN is often half the real one."], "caution": "Some of these results are doubtful; see the notes after them.", "values": {"host_band_gap_eV": 3.04, "stable_charges": [1, 0], "transition_levels": [{"charges": "+1/0", "above_valence_band_eV": 3.01, "below_conduction_band_eV": 0.03, "kind": "shallow donor"}]}, "structure": {"cell": {"a": 3.311, "c": 25.764}, "sites": [["Zn", "3a", 0, 0, 0], ["In", "3a", 0, 0, 0.2157], ["Ga", "3a", 0, 0, 0.4316], ["O", "3a", 0, 0, 0.0977], ["O", "3a", 0, 0, 0.3553], ["O", "3a", 0, 0, 0.5074], ["O", "3a", 0, 0, 0.9235]], "relaxed_in": "r²SCAN", "starting_structure": "a calculated one from the Materials Project"}, "ground_state": {"method": "r²SCAN", "program": "our DFT code", "energy_above_hull_meV_per_atom": 22, "magnetic_order": "none"}, "notes_on_the_results": {"notes": ["VASP then relaxed the perfect cell and two of the defect's structures in HSE06, on the same lattice. The perfect cell's atoms moved by up to 0.02 Å, which gained 0.02 eV, and the defect's structures were given the same moves beforehand. The valence-band top is the perfect cell's highest level, moved by r²SCAN's step from its k-point to the true top. The gap of 3.04 eV is HSE06's by our DFT code on r²SCAN's structure, plus the 0.03 eV by which relaxing widened it at the cell's k-point.", "With r²SCAN, VASP also relaxed the states that are stable or nearly so in a larger supercell, of 175 atoms whose images lie 12.8 Å apart, and corrected them likewise. That changed their energies by −0.12 eV at +1. HSE06 wasn't run in that cell, and its energies at those charges are given the same changes.", "As the Fermi level rises through the gap, the defect's charge goes from +1 to 0. (+1/0) is shallow: no deeper state of its electron was found, and a hydrogen-like model with a calculated band mass of 0.23 free-electron masses binds it by roughly 0.029 eV. No negative state was found to be stable in the gap.", "Counting from the valence-band top, the study from r²SCAN's energies, in HSE06's gap of 3.01 eV on r²SCAN's structure, has (+1/0) shallow, about 0.029 eV from the conduction-band bottom by a hydrogen-like model.", "At a charge of +1, it has 6 O at 2.16 to 2.38 Å and 3 Zn at 2.37 Å.", "In HSE06 some of the charge is in a band at a charge of 0, so that state is left out.", "The defect's own relaxation in HSE06 gained 0.01 eV at +1.", "These further numbers aren't settled. A state at a charge of 0 isn't counted, since some of the charge is in a band. If it is counted, then by HSE06's own states, at +1 and 0, (+1/0) lies 0.71 eV inside the conduction band. The energy of so spread an electron depends on the cell. At its one k-point, the perfect crystal's lowest empty level lies 0.97 eV above the conduction-band bottom, and the electron gains up to 0.18 eV by exchange with itself.", "A shallow level's depth isn't the hybrid's own, since the model takes its mass and permittivity from the study in r²SCAN. HSE06 often makes so wide a gap too narrow, by a few tenths of an eV or, in the widest, by over 2 eV, so levels may lie further from one edge or both than is given, and one just inside the true gap may be missed.", "The functionals r²SCAN, HSE06 and DD-RSH-CAM agree that this defect can turn positive (a donor level), and that it is stable at a charge of +1 and 0. A level counts here however deep it is, and needn't dope the crystal. The one level that can be compared is (+1/0): r²SCAN, HSE06 and DD-RSH-CAM make it shallow by the same hydrogen-like model, and differ by under 1% of the gap. These results aren't independent: each hybrid starts from r²SCAN's structures and spins and tries no other charge, and r²SCAN takes HSE06's band edges.", "Across a series of dopants between the atoms in this crystal, r²SCAN, HSE06 and DD-RSH-CAM agree on the trend of the levels that all three give as values. Among 9 dopants, 10 pairs of those levels have the same charges and lie at least 5% of the gap apart in some functional, and all three put 10 of these pairs in the same order. That leaves out any level that one of them doesn't settle, on which they may agree less. On whether a dopant can turn positive, negative, both or neither anywhere in the gap, they agree for 8 of the 9 whose stable charges all three give."]}, "run_times": {"this_property": ["Our DFT code, r²SCAN single point (7 atoms, 121 k-points): 4 s on 4 vCPUs (AMD EPYC).", "Our DFT code, HSE06 single point with band energies (7 atoms, 121 k-points, bands at 3 k-points): 31 s on 16 vCPUs (AMD EPYC).", "Our DFT code, r²SCAN single point with band energies (7 atoms, 432 k-points, bands at 4 k-points): 5 s on 4 vCPUs (AMD EPYC).", "Our DFT code, r²SCAN DFPT Γ-point phonons, permittivity and Born charges with their ground state (7 atoms, 256 k-points, further k-points of its own for the field's response): 15 s on 16 vCPUs (AMD EPYC).", "pydefect, finite-size charge corrections, 22 runs: 2 to 4 s each on 4 vCPUs, summing to 53 s.", "Its runs, timed or not, include those on the perfect crystal, and the semilocal search for the defect's structures."]}}